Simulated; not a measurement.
{"formula": "Bi2Ge2O7", "space_group": "C2/m", "property": "relaxed structure and formation energy", "method": {"name": "r²SCAN", "program": "dft", "known_error": "On oxides and halides in our tests, it missed measured formation enthalpies by 0.07 eV per atom and volumes by 1% on average. Its competing phases and elements may have used one too. Put on one zero, their energies agreed within 0.13 meV per atom in nine of ten, but about one magnetic run in fifty ended in another state."}, "notes": ["A learned potential took the relaxation's first steps, and DFT finished it. No distortion of lower symmetry was looked for, except any that an order of spins or orbitals brings, so the crystal may be unstable against one.", "The values with spin–orbit coupling rest on a further run, with no atom moved. All the others leave it out. In our tests on four compounds of Pb, formation energies lay 0.12 eV per atom below measured enthalpies on average without the coupling, and 0.03 below with it.", "The hull is built from a list of measured and predicted phases of these elements, in the same method. Most of those were relaxed by a learned potential and then loosely by DFT, which in a few left the potential's cell as it was.", "Without spin–orbit coupling, which lowers free atoms of Tl, Pb, Bi and Po, the cohesive energy is too high.", "A label such as O1 counts that element's sites, in the structure's order.", "The formation energy is relative to rhombohedral Bi, diamond Ge and O₂ molecules.", "With spin–orbit coupling a gap in r²SCAN is usually too narrow, so it needn't be nearer the real one than the gap without."], "caution": "Some of these results are doubtful; see the notes after them.", "structure": {"cell": {"a": 7.324, "b": 9.102, "c": 4.935, "beta": 99.45}, "sites": [["Bi", "4g", 0, 0.2992, 0], ["Ge", "4i", 0.2296, 0, 0.4336], ["O", "2c", 0, 0, 0.5], ["O", "4i", 0.3816, 0, 0.7513], ["O", "8j", 0.2614, 0.1588, 0.2494]], "relaxed_in": "r²SCAN", "before_relaxation": {"source": "a calculated one, made by putting other elements into a structure from the Materials Project or the Crystallography Open Database and relaxing it with the learned potential PET-OMat", "space_group": "C2/m", "cell": {"a": 7.326, "b": 9.516, "c": 4.988, "beta": 100.58}, "sites": [["Bi", "4g", 0, 0.3059, 0], ["Ge", "4i", 0.2256, 0, 0.4191], ["O", "2c", 0, 0, 0.5], ["O", "4i", 0.3866, 0, 0.7355], ["O", "8j", 0.2497, 0.155, 0.2321]]}}, "values": {"formation_energy_eV_per_atom": -1.584, "energy_above_hull_meV_per_atom": 48, "cohesive_energy_eV_per_atom": 4.51, "band_gap_eV": 2.43, "gap_is_direct": true, "least_direct_gap_eV": 2.43, "density_g_per_cm3": 6.91, "volume_Å3_per_atom": 14.75, "magnetic_order": "none", "formation_energy_with_spin_orbit_eV_per_atom": -1.487, "band_gap_with_spin_orbit_eV": 2.06, "least_direct_gap_with_spin_orbit_eV": 2.06, "dimensions_of_bonding": 3, "is_polar": false, "nearest_neighbours_Å": {"Ge–O": 1.74, "Bi–O": 2.29}, "neighbours": {"Bi": "6 O (2 at 2.29, 2 at 2.33 and 2 at 2.46 Å)", "Ge": "4 O (2 at 1.74 and 2 at 1.77 Å) [GeO₄ tetrahedron]", "O1": "2 Ge at 1.77 Å (180° apart)", "O2": "1 Ge at 1.77 Å and 2 Bi at 2.29 Å", "O3": "1 Ge at 1.74 Å and 2 Bi at 2.33 and 2.46 Å"}, "shortest_distances_of_other_pairs_Å": {"Ge–Ge": 3.53, "Bi–Ge": 3.64, "Bi–Bi": 3.66}, "lowest_mixture_of_other_formulas": [{"formula": "Bi4Ge3O12", "space_group": "I-43d", "share_of_atoms": 0.864, "formation_energy_eV_per_atom": -1.602, "structure_is_from": "the Materials Project"}, {"formula": "GeO2", "space_group": "P4_2/mnm", "share_of_atoms": 0.136, "formation_energy_eV_per_atom": -1.818, "structure_is_from": "the Materials Project"}], "energy_above_that_mixture_meV_per_atom": 48}, "notes_on_the_results": {"notes": ["In a separate calculation of its elastic constants at 0 K, a strain lowered the structure's energy, so it came out mechanically unstable. These values are for it undistorted.", "Learned potentials relaxed some other structures of this formula and put them higher, and DFT didn't calculate them, so one may still be lower. The nearest is in space group Fd-3m, and is estimated to lie about 35 meV per atom higher.", "The relaxed crystal is itself among the listed phases, one from Alexandria.", "No moments survive from a start with parallel spins.", "The band gap is direct, at the zone-boundary point k = (0, 0, 0.5). The valence bands are as high at a point near k = (0.14, 0, 0.38), to within 0.01 eV. Here k is in the reciprocal axes of the conventional cell.", "Without spin–orbit coupling, a wide gap in r²SCAN of an oxide of Bi is typically within about 10% of the measured edge of absorption."]}, "run_times": {"relaxation_and_ground_state": ["The learned potential PET-MAD, first guess at the structure, which DFT may not use (11 atoms): 12 s on 4 vCPUs (AMD EPYC).", "r²SCAN single point, 3 runs (11 atoms): from 7 s (36 k-points) to 22 s (250 k-points) on 4 vCPUs (AMD EPYC), summing to 40 s.", "r²SCAN relaxation (11 atoms, 60 k-points, 7 steps): 23 s on 4 vCPUs (AMD EPYC).", "r²SCAN single point with band energies (11 atoms, 60 k-points, bands at 130 k-points): 8 s on 16 vCPUs (AMD EPYC).", "r²SCAN single point with band energies, 2 runs (11 atoms, 60 k-points): 11 s (bands at 20 k-points) and 14 s (bands at 27 k-points) on 4 vCPUs (AMD EPYC).", "r²SCAN+SOC single point with band energies, 2 runs (11 atoms, 36 k-points): 8 s (bands at 12 k-points) and 8 s (with a search for the band edges over many further k-points) on 16 vCPUs (AMD EPYC).", "Together these used 13 vCPU-minutes."]}}